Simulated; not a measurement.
{"series": "recombinative desorption, as the reaction changes (crystal: Si; face: (001)-2×1; cover of the other sites: none; site: neighbouring atoms of two dimers in one row; strain: strained by +1.5% in its plane)", "what_changes": "the reaction", "about": "These values are gathered from the members' own records, and the series may have further members that aren't given here. A pair of members is compared in the methods that have both. The methods disagree on it if two put it in opposite orders, each by more than any stated margin, and it's otherwise too close to tell if one is within that margin. Signs are counted likewise. A percentage is null where the mean size is within the margin. Agreement between methods doesn't show that they're right.", "quantities": [{"quantity": "the largest rise on the whole way from the reactants to the products, any desorption included, in eV", "methods_and_checks": ["Plane-wave PAW DFT on slabs in the DFT code, with no zero-point terms. A learned potential proposed the structures, r²SCAN+rVV10 converged them, and any other method is a single point on those. This sort of step missed our check against measurements. Against 6 measured barriers to the desorption of H₂ from Si, Ge and diamond, and of HCl and HBr from Ge, with zero-point terms added and the lowest of our mechanisms for each, r²SCAN+rVV10 was off by 0.33 eV on average (15% of their mean size), and too high in 4. On the same structures the error was 0.34 eV (15%) in HSE06-D3(BJ), 0.43 eV (19%) in rev-vdW-DF2, 0.49 eV (21%) in RPBE. Of 8 differences over 0.3 eV between those cases, r²SCAN+rVV10 had the right sign in 8, and was off by 0.63 eV (39%) on average. Most of the references rest on desorption peaks with an assumed prefactor, and are uncertain by about 15%. The largest misses, on diamond, are each for one mechanism. RPBE has no dispersion term, so can put a state that dispersion binds, as it does a large adsorbed molecule, far too high. The methods' agreement is therefore also counted without it."], "members": [{"member": "Cl* + H* → HCl(g), at neighbouring atoms of two dimers in one row (Si–Cl and Si–H)", "note": "No saddle was found.", "r²SCAN+rVV10": 2.87, "HSE06-D3(BJ)": 2.73, "rev-vdW-DF2": 2.42, "RPBE": 2.12}, {"member": "H* + H* → H₂(g), at neighbouring atoms of two dimers in one row (Si–H and Si–H)", "note": "Its own record lists a doubt. In one of its states a bare dimer is flat, and the methods disagree on what that costs.", "r²SCAN+rVV10": 2.26, "HSE06-D3(BJ)": 2.24, "rev-vdW-DF2": 2.01, "RPBE": 2.06}], "agreement": {"margin": 0.03, "all methods but RPBE": {"on_each_member's_sign": {"agree": 2, "disagree": 0}, "on_each_pair's_order": {"agree": 1, "disagree": 0}}, "all methods": {"on_each_member's_sign": {"agree": 2, "disagree": 0}, "on_each_pair's_order": {"agree": 1, "disagree": 0}}, "HSE06-D3(BJ) against r²SCAN+rVV10": {"on_each_member's_sign": {"agree": 2, "disagree": 0}, "on_each_pair's_order": {"agree": 1, "disagree": 0}, "mean_difference": -0.08, "mean_absolute_difference_as_percent_of_the_mean_size": 3.1, "mean_absolute_difference_in_changes_between_members_as_percent_of_their_mean_size": 19.7}, "rev-vdW-DF2 against r²SCAN+rVV10": {"on_each_member's_sign": {"agree": 2, "disagree": 0}, "on_each_pair's_order": {"agree": 1, "disagree": 0}, "mean_difference": -0.35, "mean_absolute_difference_as_percent_of_the_mean_size": 13.6, "mean_absolute_difference_in_changes_between_members_as_percent_of_their_mean_size": 32.8}, "RPBE against r²SCAN+rVV10": {"on_each_member's_sign": {"agree": 2, "disagree": 0}, "on_each_pair's_order": {"agree": 1, "disagree": 0}, "mean_difference": -0.475, "mean_absolute_difference_as_percent_of_the_mean_size": 18.5, "mean_absolute_difference_in_changes_between_members_as_percent_of_their_mean_size": 90.2}}}, {"quantity": "the reaction energy, in eV", "methods_and_checks": ["Plane-wave PAW DFT on slabs in the DFT code, with no zero-point terms. A learned potential proposed the structures, r²SCAN+rVV10 converged them, and any other method is a single point on those. This sort of step missed our check against measurements. Against 6 measured barriers to the desorption of H₂ from Si, Ge and diamond, and of HCl and HBr from Ge, with zero-point terms added and the lowest of our mechanisms for each, r²SCAN+rVV10 was off by 0.33 eV on average (15% of their mean size), and too high in 4. On the same structures the error was 0.34 eV (15%) in HSE06-D3(BJ), 0.43 eV (19%) in rev-vdW-DF2, 0.49 eV (21%) in RPBE. Of 8 differences over 0.3 eV between those cases, r²SCAN+rVV10 had the right sign in 8, and was off by 0.63 eV (39%) on average. Most of the references rest on desorption peaks with an assumed prefactor, and are uncertain by about 15%. The largest misses, on diamond, are each for one mechanism. RPBE has no dispersion term, so can put a state that dispersion binds, as it does a large adsorbed molecule, far too high. The methods' agreement is therefore also counted without it."], "members": [{"member": "Cl* + H* → HCl(g), at neighbouring atoms of two dimers in one row (Si–Cl and Si–H)", "r²SCAN+rVV10": 2.87, "HSE06-D3(BJ)": 2.73, "rev-vdW-DF2": 2.42, "RPBE": 2.12}, {"member": "H* + H* → H₂(g), at neighbouring atoms of two dimers in one row (Si–H and Si–H)", "note": "Its own record lists a doubt. In one of its states a bare dimer is flat, and the methods disagree on what that costs.", "r²SCAN+rVV10": 2.05, "HSE06-D3(BJ)": 1.93, "rev-vdW-DF2": 1.58, "RPBE": 1.46}], "agreement": {"margin": 0.03, "all methods but RPBE": {"on_each_member's_sign": {"agree": 2, "disagree": 0}, "on_each_pair's_order": {"agree": 1, "disagree": 0}}, "all methods": {"on_each_member's_sign": {"agree": 2, "disagree": 0}, "on_each_pair's_order": {"agree": 1, "disagree": 0}}, "HSE06-D3(BJ) against r²SCAN+rVV10": {"on_each_member's_sign": {"agree": 2, "disagree": 0}, "on_each_pair's_order": {"agree": 1, "disagree": 0}, "mean_difference": -0.13, "mean_absolute_difference_as_percent_of_the_mean_size": 5.3, "mean_absolute_difference_in_changes_between_members_as_percent_of_their_mean_size": 2.4}, "rev-vdW-DF2 against r²SCAN+rVV10": {"on_each_member's_sign": {"agree": 2, "disagree": 0}, "on_each_pair's_order": {"agree": 1, "disagree": 0}, "mean_difference": -0.46, "mean_absolute_difference_as_percent_of_the_mean_size": 18.7, "mean_absolute_difference_in_changes_between_members_as_percent_of_their_mean_size": 2.4}, "RPBE against r²SCAN+rVV10": {"on_each_member's_sign": {"agree": 2, "disagree": 0}, "on_each_pair's_order": {"agree": 1, "disagree": 0}, "mean_difference": -0.67, "mean_absolute_difference_as_percent_of_the_mean_size": 27.2, "mean_absolute_difference_in_changes_between_members_as_percent_of_their_mean_size": 19.5}}}]}